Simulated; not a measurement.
{"formula": "SrCaAu2In4", "space_group": "Amm2", "property": "relaxed structure and formation energy", "method": {"name": "r²SCAN", "program": "our DFT code", "known_error": "On alloys and other crystals with few anions or none in our tests, it missed measured formation enthalpies by 0.05 eV per atom and volumes by 1.5% on average. Its competing phases and elements may have used any of our builds. Put on one zero, their energies agreed within 0.13 meV per atom in nine of ten, but about one magnetic run in fifty ended in another state."}, "notes": ["A learned potential took the relaxation's first steps, and DFT finished it. No distortion of lower symmetry was looked for, except any that an order of spins or orbitals brings, so the crystal may be unstable against one.", "The values with spin–orbit coupling rest on a further run, with no atom moved. All the others leave it out. In our tests on six compounds, our DFT code and VASP differed by 0.01 eV per atom on average in the coupling's effect on the formation energy.", "The hull is built from a list of measured and predicted phases of these elements, in the same method. Most of those were relaxed by a learned potential and then loosely by DFT, which in a few left the potential's cell as it was.", "In our tests the cohesive energies of 22 transition metals missed by 0.4 eV per atom on average, and a compound carries its elements' errors in proportion.", "The states at the Fermi level are averaged over about 0.1 eV.", "A label such as Au1 counts that element's sites, in the structure's order.", "The formation energy is relative to fcc Sr (ferromagnetic in r²SCAN, unlike the real metal; the moments lower that metal by about 8 meV per Sr atom), fcc Ca, fcc Au and tetragonal In.", "Our list of phases has no other structure of this formula, so none was compared."], "values": {"formation_energy_eV_per_atom": -0.633, "energy_above_hull_meV_per_atom": 7, "cohesive_energy_eV_per_atom": 3.17, "band_gap_eV": 0.0, "states_at_fermi_level_per_eV_per_atom": 0.29, "unenhanced_sommerfeld_coefficient_mJ_per_K2_per_mol_of_atoms": 0.69, "density_g_per_cm3": 8.29, "volume_Å3_per_atom": 24.55, "magnetic_order": "none", "formation_energy_with_spin_orbit_eV_per_atom": -0.647, "band_gap_with_spin_orbit_eV": 0.0, "states_at_fermi_level_with_spin_orbit_per_eV_per_atom": 0.3, "dimensions_of_bonding": 3, "is_polar": true, "nearest_neighbours_Å": {"Au–In": 2.85, "Ca–Au": 3.15, "Sr–Au": 3.16}, "neighbours": {"Sr": "3 Au (1 at 3.16 and 2 at 3.32 Å) and 10 In (4 at 3.37, 2 at 3.55 and 4 at 3.63 Å)", "Ca": "3 Au (1 at 3.15 and 2 at 3.32 Å) and 10 In (4 at 3.33, 2 at 3.50 and 4 at 3.63 Å)", "Au1": "6 In (2 at 2.86 and 4 at 2.91 Å) and 3 Sr (1 at 3.16 and 2 at 3.32 Å)", "Au2": "6 In (2 at 2.85 and 4 at 2.88 Å) and 3 Ca (1 at 3.15 and 2 at 3.32 Å)", "In1": "3 Au (1 at 2.85 and 2 at 2.91 Å), 4 In (1 at 3.07, 1 at 3.13 and 2 at 3.50 Å), 2 Ca at 3.33 Å and 3 Sr (1 at 3.55 and 2 at 3.63 Å)", "In2": "3 Au (1 at 2.86 and 2 at 2.88 Å), 4 In (1 at 2.98, 1 at 3.13 and 2 at 3.50 Å), 2 Sr at 3.37 Å and 3 Ca (1 at 3.50 and 2 at 3.63 Å)"}, "lowest_mixture_of_other_formulas": [{"formula": "SrAuIn3", "space_group": "I4mm", "share_of_atoms": 0.625, "formation_energy_eV_per_atom": -0.565, "structure_is_from": "the Materials Project"}, {"formula": "CaAuIn", "space_group": "Pnma", "share_of_atoms": 0.375, "formation_energy_eV_per_atom": -0.765, "structure_is_from": "the Materials Project"}], "energy_above_that_mixture_meV_per_atom": 7}, "structure": {"cell": {"a": 7.638, "b": 4.653, "c": 11.053}, "sites": [["Sr", "2a", 0, 0, 0], ["Ca", "2b", 0.5, 0, 0.1494], ["Au", "2a", 0, 0, 0.2862], ["Au", "2b", 0.5, 0, 0.864], ["In", "4c", 0.2009, 0, 0.7103], ["In", "4c", 0.305, 0, 0.4362]], "relaxed_in": "r²SCAN", "before_relaxation": {"source": "a calculated one from the Open Quantum Materials Database", "space_group": "Amm2", "cell": {"a": 7.822, "b": 4.619, "c": 10.924}, "sites": [["Sr", "2a", 0, 0, 0], ["Ca", "2b", 0.5, 0, 0.1455], ["Au", "2a", 0, 0, 0.2875], ["Au", "2b", 0.5, 0, 0.8595], ["In", "4c", 0.202, 0, 0.7082], ["In", "4c", 0.3048, 0, 0.435]]}}, "notes_on_the_results": {"notes": ["No moments survive from a start with parallel spins."]}, "run_times": {"relaxation_and_ground_state": ["The learned potential PET-MAD, first guess at the structure, which DFT may not use (8 atoms): 16 s on 4 vCPUs (AMD EPYC).", "Our DFT code, r²SCAN single point, 4 runs (8 atoms): from 12 s (192 k-points, light settings) to 31 s (540 k-points) on 4 vCPUs (AMD EPYC), summing to 79 s.", "Our DFT code, r²SCAN relaxation, 2 runs (8 atoms, 5 steps): 14 s (240 k-points) and 20 s (540 k-points) on 16 vCPUs (AMD EPYC).", "Our DFT code, r²SCAN single point with band energies (8 atoms, 240 k-points, bands at 208 k-points): 19 s on 16 vCPUs (AMD EPYC).", "Our DFT code, r²SCAN single point with density of states (8 atoms, 108 k-points, 864-point k-mesh for the density of states): 14 s on 16 vCPUs (AMD EPYC).", "Our DFT code, r²SCAN+SOC single point with density of states (8 atoms, 108 k-points, 864-point k-mesh for the density of states): 32 s on 16 vCPUs (AMD EPYC).", "Together these used 33 vCPU-minutes."]}}